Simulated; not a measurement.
{"formula": "Ca3Ir2Sn4", "space_group": "C2/m", "property": "plasma frequency and Fermi velocity", "method": {"name": "r²SCAN", "program": "The DFT code and BoltzTraP2 26.3.1", "known_error": "In our tests on 28 metals, its plasma frequencies missed the measured ones by 13% in the median and were mostly too high, most of all in the magnets Fe and FeSn, at 1.7 and 2.6 times the measured."}, "notes": ["BoltzTraP2 interpolated the bands from 746 irreducible k-points. The sums over the Fermi surface are at 300 K, without spin–orbit coupling. The plasma frequency is Drude's, unscreened. All electrons are taken to have one mean free path λ, which isn't calculated. Correlations that make electrons heavier are left out."], "caution": "The crystal's structure or ground state is in some doubt; see the notes after the results.", "structure": {"cell": {"a": 11.154, "b": 4.681, "c": 9.1, "beta": 108.85}, "sites": [["Ca", "2a", 0, 0, 0], ["Ca", "4i", 0.3804, 0, 0.3138], ["Ir", "4i", 0.3381, 0, 0.6744], ["Sn", "4i", 0.1199, 0, 0.4252], ["Sn", "4i", 0.2844, 0, 0.9265]], "relaxed_in": "r²SCAN", "starting_structure": "a calculated one from the Alexandria database"}, "values": {"plasma_frequency_eV": 3.03, "rms_fermi_velocity_1e5_m_per_s": 4.7, "resistivity_times_mean_free_path_1e-16_ohm_m2": 26.5, "lowest_plasma_frequency_eV": 2.25, "highest_plasma_frequency_eV": 3.78, "resistivity_times_mean_free_path_along_best_axis_1e-16_ohm_m2": 17.8, "resistivity_times_mean_free_path_along_worst_axis_1e-16_ohm_m2": 46.2}, "ground_state": {"method": "r²SCAN", "program": "dft", "energy_above_hull_meV_per_atom": 75, "magnetic_order": "none"}, "notes_on_the_results": {"notes": ["The plasma frequency is 3.78 eV along b, 2.86 at 7° from c and 2.25 at 7° from the normal to the bc plane, with a root mean square of 3.03. On their own k-mesh, these sums have 0.40 states per eV and atom at the Fermi level.", "The resistivity times λ is 17.8 × 10⁻¹⁶ Ω m² along b, 28.4 at 7° from c and 46.2 at 7° from the normal to the bc plane, with a harmonic mean of 26.5.", "The remaining notes are on the crystal's structure and ground state.", "Started from a learned potential's guess instead, DFT relaxes the crystal into another form, with space group C2/m and 22.79 Å³ per atom, which is 20 meV per atom lower, and which the energy above the hull doesn't count."]}, "run_times": {"this_property": ["r²SCAN single point with band energies, 5 runs (9 atoms, 240 k-points): from 11 s (bands at 112 k-points) to 25 s (bands at 264 k-points) on 16 vCPUs, summing to 99 s.", "BoltzTraP2, band interpolation and Boltzmann transport, 3 runs (9 atoms, 5 bands): from 4 s (112 irreducible k-points) to 10 s (264 irreducible k-points) on 4 vCPUs (Intel Xeon), summing to 21 s.", "Together these used 28 vCPU-minutes."]}}